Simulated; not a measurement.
{"formula": "PdIn4", "space_group": "P4/mmm", "property": "Bader charges", "method": {"name": "r²SCAN, with Bader's analysis of the density", "program": "our DFT code", "known_error": "In our tests on over 100 crystals, our DFT code's and VASP's mean charges of an element differed by 0.01 e in the median, and by about 0.3 e at most, in perchlorates, where our DFT code's match a calculation with all the electrons."}, "notes": ["A Bader charge is not an oxidation state: in a salt it's usually smaller, and in an alloy it also counts how the atoms share the space.", "Our own script averages the atoms' charges, and gives any maximum of the density on a bond between two like atoms of a non-metal or metalloid to those atoms.", "Electrons between the atoms, as in an electride, count as an atom's unless the density has a maximum there."], "values": {"mean_charges_e": {"Pd": -0.89, "In": 0.22}, "mean_basin_volumes_Å3": {"Pd": 21.6, "In": 25.5}}, "structure": {"cell": {"a": 4.497, "c": 6.115}, "sites": [["Pd", "1a", 0, 0, 0], ["In", "4i", 0, 0.5, 0.2611]], "relaxed_in": "r²SCAN", "starting_structure": "a calculated one from the Alexandria database"}, "ground_state": {"method": "r²SCAN", "program": "our DFT code", "energy_above_hull_meV_per_atom": 51, "magnetic_order": "none"}, "notes_on_the_results": {"notes": ["The remaining notes are on the crystal's structure and ground state.", "The crystal's relaxation began in space group P4/nbm with 10 atoms in the primitive cell, and ended within 0.03 Å of the higher symmetry of space group P4/mmm."]}, "run_times": {"this_property": ["Our DFT code, r²SCAN single point with Bader charges (5 atoms, 720 k-points): 13 s on 4 vCPUs (AMD EPYC)."]}}